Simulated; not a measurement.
{"step": "Al(C2H5)(acac)* → Al(C2H5)* + acac*", "abbreviations": {"acac": "acetylacetonate, C5H7O2"}, "face": "RuAl(110)", "about": "Part of a network of reactions for the thermal atomic layer deposition of RuAl on itself. The slab was cut from the crystal at rev-vdW-DF2's lattice (a = 2.993 Å), and is 6.3 Å thick, with its lowest 50% of atoms held and Al and Ru outermost. In rev-vdW-DF2 its surface energy is 42% above that of the lowest face that was tried, (100), at chemical potentials midway between those of the film's equilibria with its two neighbouring solids. In rev-vdW-DF2's tests of this slab with Cl, CO and an adatom, a finer k-mesh than the energies' moved an energy of adsorption by up to 0.007 eV (0.4%), a wider cell (where the site was the same) by 0.01 eV (0.6%), and more held layers by 0.05 eV (2.7%), where the percentages are of those energies' mean size. The clean slab has no moment in rev-vdW-DF2, but r²SCAN+rVV10 has a magnetic state that is 1 meV an atom lower, which isn't used.", "method": "Plane-wave PAW DFT in our DFT code. rev-vdW-DF2 made the structures and vibrations, from starts that learned potentials proposed, and r²SCAN+rVV10, optB88-vdW and RPBE are single points on those structures. optB88-vdW is close kin to rev-vdW-DF2, so their agreement shows little, and RPBE has no dispersion, so it binds large fragments too weakly. A star marks what is adsorbed. Each fragment is alone in its cell on a clean face, where a film that grows is crowded and rough. Energies are electronic, with no zero-point energy unless they say so. The slab is Al56Ru56, with its lowest 56 atoms held, in a cell of 1.77 nm² by 25 Å, with a dipole correction. Its k-mesh is 2×2 shifted for structures and 3×3 shifted for energies, which are extrapolated from a Gaussian smearing of 0.2 eV. Each energy had a search for lower electronic states. rev-vdW-DF2's also tested for a magnet, and the other methods have spin only where it found one. Wavenumbers are with the slab held still, so by the reduced mass the stretch of a bond to one of its atoms is too low, by up to about half where that atom is much the lighter. Reactants and products are each at their lowest found, and apart, from runs that aren't among those timed here. Atoms count as bonded within 1.22 times the sum of their covalent radii plus 0.1 Å, and hollows of different stacking aren't told apart.", "search": "The learned potential PET-MAD began 32 scans, and refined the lowest. Another learned potential climbed from 32 copies of the lowest tops. DFT tried 4 of the lowest paths, and a lower one may exist. Moves between sites and conformers are taken to be faster than the step. One calculator jumped between all these structures, which is the likely cause of any warning on its trajectory's energy.", "known_errors": ["Against 15 barriers of small molecules on Ru, Rh, Ir and NiAl, derived from measurements (three are those of functionals that match molecular beams, one of them RPBE), the mean absolute error was 0.41 eV (46% of the mean size) in rev-vdW-DF2, 0.50 (55%) in r²SCAN+rVV10, 0.35 (39%) in optB88-vdW and 0.16 (18%) in RPBE. On average rev-vdW-DF2 put the 7 from the gas 0.56 eV (77%) too low, the 5 splittings on the surface 0.29 eV (31%) too low and the 3 recombinations 0.28 eV (22%) too high. In rev-vdW-DF2, 29 differences between them of over 0.2 eV (0.87 on average) were 58% off, and 86% had the right sign. So rev-vdW-DF2 missed our pass mark (0.2 eV and 25%, with differences under 50% off and 85% right in sign). RPBE met it. Trends between faces are barely tested. No measured case had a halogen, a precursor or a large ligand, or was on Mo or a silicide.", "In all 26 whole reactions that were checked against tabulated enthalpies (of metal halides, carbonyls and RuO₄), all four methods put the way from the gaseous precursor to the film too far uphill, by a mean 1.6 to 1.9 eV a molecule (47% to 57% of the mean size). Their spread doesn't show this error, and how it's shared among the steps is unknown.", "A random 162 steps were searched again on PET-MAD alone, about three times as hard and from another seed. In rev-vdW-DF2 its top was over 0.1 eV lower (about 14% of a typical barrier) in 24, and that much higher in 11. Only 10 of the lower ones were converged saddles that lead to the products, and those were at most 0.5 eV lower.", "As a test of the program alone, VASP made r²SCAN+rVV10 single points on the same structures for 1099 steps of smaller fragments without spin. Its barriers differed from our DFT code's by a mean 0.004 eV (0.6% of their mean size), and by at most 0.03."], "outcome": "The top is a saddle that was converged on DFT's forces, with a negative curvature along its mode. DFT relaxations from its two sides gave the structures before and after it. Those could stop at 0.05 eV/Å, so either may be a shelf and no true minimum. It's the highest point of a path of several stages, not all of which DFT followed.", "top_above_the_reactants_eV": {"rev-vdW-DF2": 0.87, "r²SCAN+rVV10": 0.98, "optB88-vdW": 0.84, "RPBE": 0.79, "range": "0.19 eV, 22% of their mean size (0.14 eV without RPBE)"}, "reaction_energy_eV": {"rev-vdW-DF2": 0.57, "r²SCAN+rVV10": 0.62, "optB88-vdW": 0.59, "RPBE": 0.28, "range": "0.34 eV, 66% of their mean size (0.05 eV without RPBE)", "signs": "agree"}, "rates": {"about": "By transition-state theory, at kT/h over the highest in free energy of the top and the two sides, with no tunnelling, diffusion or count of equivalent paths. Where two fragments meet, a constant is per site, and is to be multiplied by both coverages. The adsorbate's atoms vibrate harmonically on a rigid slab, with imaginary modes and those under 50 cm⁻¹ raised to that, which understates the entropy of what is loosely bound.", "°C": [200, 300, 400], "forward": {"rev-vdW-DF2_zero_point_change_to_the_top_eV": 0.01, "rev-vdW-DF2_prefactor_over_the_top_at_300_°C_per_s": "7.5e+13", "log10_rate_constant_per_s": {"rev-vdW-DF2": [4.4, 6.1, 7.4], "r²SCAN+rVV10": [3.3, 5.2, 6.6], "optB88-vdW": [4.8, 6.5, 7.6], "RPBE": [5.3, 6.9, 8.0], "range": [2.0, 1.7, 1.4], "range_without_RPBE": [1.5, 1.3, 1.0]}}, "backward": {"rev-vdW-DF2_zero_point_change_to_the_top_eV": -0.04, "rev-vdW-DF2_prefactor_over_the_top_at_300_°C_per_s": "9.3e+12", "log10_rate_constant_per_s": {"rev-vdW-DF2": [10.0, 10.6, 11.0], "r²SCAN+rVV10": [9.5, 10.1, 10.6], "optB88-vdW": [10.6, 11.1, 11.4], "RPBE": [7.9, 8.8, 9.5], "range": [2.7, 2.3, 1.9], "range_without_RPBE": [1.1, 1.0, 0.8]}}}, "in_rev-vdW-DF2": {"apart": {"Al(C2H5)(acac)*": "Al to 2 Al and 1 Ru; C to 1 Ru (×3); H to 1 Ru; C to 1 Al and 1 Ru; O to 1 Al (×2)", "Al(C2H5)*": "Al to 2 Al and 2 Ru", "acac*": "C to 1 Ru (×3); O to 1 Al; O to 1 Al and 1 Ru"}, "along_the_path": {"before": {"eV_against_the_top_on_the_structures_mesh": -0.18, "parting_Al1–O22_Å": 1.86, "bonded": "Al to 2 Al and 2 Ru; C to 1 Ru (×3); O to 1 Al and 1 Ru; O to 1 Al"}, "top": {"eV_against_the_top_on_the_structures_mesh": 0.0, "parting_Al1–O22_Å": 2.11, "bonded": "Al to 2 Al and 2 Ru; C to 1 Ru (×3); O to 1 Al and 1 Ru; O to 1 Al"}, "after": {"eV_against_the_top_on_the_structures_mesh": -0.29, "parting_Al1–O22_Å": 3.13, "bonded": "Al to 2 Al and 2 Ru; C to 1 Ru (×3); O to 1 Al and 1 Ru (×2)"}}, "at_the_top": {"bonds_to_the_slab_Å": {"Al1–Ru(s)": [2.5, 2.63], "Al1–Al(s)": [2.63, 3.17], "C13–Ru(s)": [2.11], "O14–Al(s)": [1.9], "O14–Ru(s)": [2.31], "C15–Ru(s)": [2.26], "C17–Ru(s)": [2.18], "O22–Al(s)": [1.92]}, "own_bonds_Å": {"Al1–C2": 1.98, "C2–C5": 1.54, "C9–C13": 1.5, "C13–O14": 1.36, "C13–C15": 1.44, "C15–C17": 1.47, "C17–C18": 1.51, "Al1–O22": 2.11, "C17–O22": 1.41}, "bader_charge_e": -0.46, "bader_charges_e": {"Al1": 1.85, "C2": -0.65, "C5": 0.04, "C9": 0.03, "C13": 0.48, "O14": -1.24, "C15": -0.12, "C17": 0.39, "C18": 0.03, "O22": -1.34}, "work_function_eV": {"clean": 4.91, "with_it": 4.38}, "d_band_centre_of_the_bonded_atoms_when_clean_eV": -0.83, "largest_move_of_a_slab_atom_Å": 0.16, "wavenumbers_cm-1": "163i 47 55 81 96 100 115 129 158 176 195 213 220 228 251 262 286 297 328 373 392 426 492 548 589 596 607 764 840 897 903 921 928 976 981 985 998 1059 1153 1179 1183 1210 1239 1344 1346 1362 1375 1392 1399 1415 1417 1422 1443 1451 2788 2895 2916 2922 2938 2959 2976 2991 2994 3017 3024 3032", "structure_Å": "Al1 0.00 0.00 1.94; C2 0.31 -0.05 3.89; H3 1.12 -0.78 4.08; H4 -0.60 -0.47 4.35; C5 0.66 1.31 4.50; H6 -0.15 2.05 4.34; H7 0.82 1.24 5.59; H8 1.57 1.74 4.05; C9 0.31 5.29 2.89; H10 1.18 5.72 2.34; H11 -0.40 6.10 3.08; H12 0.69 4.90 3.85; C13 -0.31 4.18 2.10; O14 0.53 3.22 1.62; C15 -1.71 3.85 2.12; H16 -2.34 4.60 2.60; C17 -2.34 2.52 2.06; C18 -3.28 2.17 3.19; H19 -3.83 1.24 2.96; H20 -2.70 2.01 4.12; H21 -4.01 2.97 3.36; O22 -1.52 1.44 1.69; Al(s) -0.80 1.47 -0.09; Al(s) 1.59 -1.96 0.02; Ru(s) 1.66 0.60 0.00; Ru(s) -0.89 -1.22 -0.05; Ru(s) -0.85 4.22 0.06; Al(s) 1.68 3.21 0.10; Ru(s) -3.27 2.39 0.09"}}, "notes": ["Whatever has over nine atoms other than H is in a wider cell than the rest. Each energy is taken against its own cell's clean slab."], "run_times": ["a search for a fragment's poses with the learned potential PET-MAD (134 atoms): 1,054 s on 16 vCPUs (AMD EPYC).", "a search for a step's saddles with the learned potential PET-MAD (134 atoms): 1,892 s on 16 vCPUs (Intel Xeon).", "rev-vdW-DF2 search for a saddle and its ends in our DFT code, with the learned potential PET-MAD choosing the steps, 2 runs (134 atoms): 1,316 to 2,280 s each on 16 vCPUs (AMD EPYC, Intel Xeon).", "rev-vdW-DF2 relaxation of a slab in our DFT code (112 atoms): 59 s on 16 vCPUs (Intel Xeon).", "rev-vdW-DF2 single point on a slab in our DFT code, with a search for lower electronic states, 3 runs (112 to 134 atoms): 43 to 1,091 s each on 16 vCPUs (AMD EPYC, Intel Xeon).", "r²SCAN+rVV10 single point on a slab in our DFT code, with a search for lower electronic states, 2 runs (112 to 134 atoms): 177 to 489 s each on 16 vCPUs (AMD EPYC, Intel Xeon).", "optB88-vdW single point on a slab in our DFT code, with a search for lower electronic states, 2 runs (112 to 134 atoms): 298 to 302 s each on 16 vCPUs (Intel Xeon).", "RPBE single point on a slab in our DFT code, with a search for lower electronic states, 2 runs (112 to 134 atoms): 69 to 90 s each on 16 vCPUs (AMD EPYC).", "searches for saddles and their ends with a learned potential, and not DFT (134 atoms): 33 s on one shared H100.", "rev-vdW-DF2 force constants of an adsorbate by finite differences in our DFT code, 4 runs (134 atoms): 954 to 1,590 s each on 16 vCPUs (AMD EPYC, Intel Xeon)."]}